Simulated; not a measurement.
{"formula": "Ag2WO4", "space_group": "Pnnm", "property": "an insulator's quasiparticle gap, as photoemission measures it", "method": {"name": "G₀W₀, starting from the crystal as relaxed in r²SCAN", "program": "dft", "settings": {"start": "r²SCAN"}, "as_run": ["G₀W₀ from r²SCAN, by the DFT code, on the structure that r²SCAN relaxed in the DFT code, with the screening's full dependence on frequency and without spin–orbit coupling or phonons."], "by_quantity": ["band gap, least direct gap: G₀W₀ from r²SCAN"], "in_general": "One step of many-body perturbation theory corrects a starting functional's band edges for screened exchange and correlation. Excitons, phonons and spin–orbit coupling, which usually lower absorption edges, are left out. Started from r²SCAN it averaged 0.1 eV above 24 simple solids' measured gaps, and started from HSE06 0.3, scattering by 0.2. Those tests extrapolated the basis, where this calculation takes the DFT code's correction for it, and their errors needn't hold where compact d or f levels form a band edge. The DFT code calculates the quasiparticle levels. Our own scripts extrapolate them in k-points, apply the DFT code's correction for the incomplete basis, interpolate the corrections onto the crystal's denser bands, and for heavy atoms may estimate spin–orbit coupling from its effect in r²SCAN."}, "notes": ["G₀W₀ from r²SCAN, by the DFT code, on the structure that r²SCAN relaxed in the DFT code, with the screening's full dependence on frequency and without spin–orbit coupling or phonons."], "caution": "Some of these results are doubtful; see the notes after them.", "values": {"band_gap_by_G₀W₀_from_r²SCAN_in_eV": 3.26, "least_direct_gap_by_G₀W₀_from_r²SCAN_in_eV": 3.28, "excess_of_the_least_direct_gap_over_the_band_gap_by_G₀W₀_from_r²SCAN_in_eV": 0.02}, "structure": {"cell": {"a": 6.169, "b": 10.136, "c": 12.125}, "sites": [["Ag", "2a", 0, 0, 0], ["Ag", "2c", 0, 0.5, 0], ["Ag", "4e", 0, 0, 0.2818], ["Ag", "8h", 0.0117, 0.2456, 0.1491], ["W", "4f", 0, 0.5, 0.3558], ["W", "4g", 0.4858, 0.7262, 0], ["O", "4g", 0.2961, 0.3896, 0], ["O", "4g", 0.3391, 0.916, 0], ["O", "8h", 0.1655, 0.6535, 0.3896], ["O", "8h", 0.1823, 0.1748, 0.3867], ["O", "8h", 0.1857, 0.4228, 0.2637]], "relaxed_in": "r²SCAN", "starting_structure": "a calculated one from the Materials Project"}, "notes_on_the_results": {"notes": ["Band gap by G₀W₀: 3.26 eV, indirect, from Γ to the zone-boundary point k = (0, 0.5, 0). The least direct gap is 3.28 eV, at the zone-boundary point k = (0, 0.5, 0). Other k-points, in another valley or along a flat band, lie so near an edge in energy that whether the gap is direct is too close to tell. Taken at face value, the valence band is about as high at a point near k = (0.06, 0.39, 0.11) as at Γ, and the conduction band is about as high at the zone-boundary point k = (0, 0.5, 0.5) as at the zone-boundary point k = (0, 0.5, 0). Here k is in the reciprocal axes of the conventional cell.", "In r²SCAN, G₀W₀'s two edge states lie 1.88 eV apart. With bare exact exchange in place of r²SCAN's exchange and correlation they would lie 10.9 eV apart, so screening takes back 7.6 eV. The quasiparticles' weights Z are 0.75 at the top and 0.80 at the bottom.", "Convergence: 8 k-points, with the screening and the empty bands cut off at 100 eV, give an unconverged 2.79 eV between the final edge states. Extrapolating the mesh, from 4 and 8 points, changes that by 0.00 eV. The DFT code's own correction for the incomplete basis, taken from two further runs on that finer mesh, one without it and one with it and with the program's own choice of bands and screening cutoff, changes those states' separation by +0.47 eV. The numerical error is about ±0.25 eV, mostly from the basis. That error's share from the basis isn't measured for this crystal, but is taken as 40% of the correction, and at least 0.25 eV.", "The compact d levels of Ag converge very slowly with the basis in GW, so where they form a band edge, the gap rests on the DFT code's correction for that basis, and may be off by a few tenths of an eV. Spin–orbit coupling narrows r²SCAN's gap by 0.05 eV. Its effect varies with k, and applied point by point it would leave G₀W₀ with about 3.19 eV."], "on_the_method": {"caveats": ["The compact d levels of Ag converge very slowly with the basis in GW, so where they form a band edge, the gap rests on the DFT code's correction for that basis, and may be off by a few tenths of an eV.", "The numerical error is about ±0.25 eV, mostly from the basis. That error's share from the basis isn't measured for this crystal, but is taken as 40% of the correction, and at least 0.25 eV."], "uncertainty_of_the_calculation": {"band gap": "0.25 eV"}}}, "run_times": {"this_calculation": ["G₀W₀@r²SCAN quasiparticle energies with their ground state (56 atoms, 4 k-points, 2,026 bands, 100 eV screening cutoff): 78 s on 16 vCPUs (Intel Xeon).", "G₀W₀@r²SCAN quasiparticle energies with their ground state (56 atoms, 8 k-points, 2,026 bands, 100 eV screening cutoff): 76 s on 60 vCPUs (AMD EPYC).", "G₀W₀@r²SCAN quasiparticle energies without the basis correction, with their ground state (56 atoms, 8 k-points, 2,026 bands, 100 eV screening cutoff): 2.2 min on 16 vCPUs (Intel Xeon).", "G₀W₀@r²SCAN quasiparticle energies with the basis correction, with their ground state (56 atoms, 8 k-points, 1,327 bands, 101 eV screening cutoff): 1.9 min on 16 vCPUs (Intel Xeon).", "r²SCAN single point with band energies (56 atoms, 12 k-points, bands at 1 k-point): 44 s on 4 vCPUs (Intel Xeon).", "r²SCAN single point with band energies (56 atoms, 12 k-points, bands at 2 k-points): 10 s on 16 vCPUs (AMD EPYC).", "r²SCAN+SOC single point with band energies (56 atoms, 12 k-points, with a search for the band edges over many further k-points): 2.5 min on 16 vCPUs (AMD EPYC).", "Together these used 3.5 vCPU-hours."]}}